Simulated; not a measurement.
{"formula": "Y2ZnGe2", "space_group": "P4/mbm", "property": "band gap", "method": {"name": "HSE06, without phonons or spin–orbit coupling", "program": "dft", "known_error": "In our tests HSE06 closed several narrow gaps, of up to 0.3 eV, and an optical one of 0.75 eV. A zero can also be false where the real crystal has a lower symmetry."}, "structure": {"cell": {"a": 7.053, "c": 4.256}, "sites": [["Y", "4g", 0.1782, 0.6782, 0], ["Zn", "2b", 0, 0, 0.5], ["Ge", "4h", 0.3747, 0.8747, 0.5]], "relaxed_in": "r²SCAN", "starting_structure": "a calculated one from the Alexandria database"}, "values": {"band_gap_eV": 0.0}, "ground_state": {"method": "r²SCAN", "program": "dft", "energy_above_hull_meV_per_atom": 66, "band_gap_eV": 0.0, "magnetic_order": "none"}, "run_times": {"this_property": ["HSE06 single point with band energies (10 atoms, 64 k-points, bands at 4 k-points): 23 s on 16 vCPUs (Intel Xeon)."]}}